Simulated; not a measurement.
{"formula": "KNpTaO6", "space_group": "Imma", "property": "orbital make-up of the electronic states", "method": {"name": "r²SCAN+U (U = 1 eV on Np), with Löwdin's projections of the states", "program": "dft", "known_error": "We haven't tested it with a U on an f shell, and without a U another choice of orbitals often changes a share by 10 to 60% of itself, and typically moves a centre by 0.1 eV, or by 0.3 for an early metal's d and 0.7 for a metal's p."}, "notes": ["The DFT code projects the states on free atoms' orbitals, made orthogonal by Löwdin's method, and our own script averages over energy, so counts and shares are approximate.", "A shell's centre is the mean energy of the middle 80% of its filled states, over all its element's atoms, and its marks are the means around their 10% and 90% points. Its count includes its share of the bonds, so a formally empty shell has one too.", "What a shell has below the lowest energy that is counted, as in the 2s bands of N, O and F, is left out, so its count can be short.", "Energies are from the valence-band top, and states are counted down to −12 eV, or −17 for K 3p. A shell may have gaps between its marks, so its centre is a mean and needn't be a level. Weight in a distant band can pull a mark far out, and the centre too.", "The U lowers the filled states of the shell that it acts on and raises the empty ones, so these figures depend on its size.", "In reality the 5f states of Np are much changed by spin–orbit coupling and by correlation, which are left out, so their figures are only a rough guide.", "The shares of the highest filled and the lowest empty state are means over any states that are degenerate with them. Those within 0.3 eV can differ, since a flatter band nearby can outweigh that state.", "The rest of the states lies in shells that aren't named, such as most elements' outer s, or in no orbital, as between the atoms. Most metals' empty p shells aren't projected on, so their neighbours' counts and shares take in part of that weight.", "The d shell of Np is wide enough to take in part of the neighbours' states, so its weight in the filled states can be too high.", "These states are calculated without spin–orbit coupling, which would split Ta 5d.", "The remaining notes are on the crystal's structure and ground state.", "The ground state's moments on neptunium are the spins alone, without the orbital moments that spin–orbit coupling brings. The real moments on neptunium, and their order, may be quite different, or they may vanish.", "With spin–orbit coupling a gap in r²SCAN+U is usually too narrow, so it needn't be nearer the real one than the gap without.", "r²SCAN+U can choose the wrong magnetic order, or give one to a crystal that really has none."], "caution": "The crystal's structure or ground state is in some doubt; see the notes after the results.", "values": {"filled_shells": {"K 3p": {"electrons_per_atom": 6.0, "centre_eV": -12.45, "lower_mark_eV": -12.5, "upper_mark_eV": -12.4}, "Np 6d": {"electrons_per_atom": 1.6, "centre_eV": -3.27, "lower_mark_eV": -4.6, "upper_mark_eV": -1.6}, "Np 5f": {"electrons_per_atom": 3.5, "centre_eV": -1.48, "lower_mark_eV": -3.2, "upper_mark_eV": -0.4}, "Ta 5d": {"electrons_per_atom": 2.3, "centre_eV": -3.63, "lower_mark_eV": -4.9, "upper_mark_eV": -1.8}, "O 2p": {"electrons_per_atom": 4.7, "centre_eV": -2.17, "lower_mark_eV": -4.2, "upper_mark_eV": -0.5}}, "shares_within_0.3_eV_of_the_valence_band_top_percent": {"O 2p": 88, "Np 5f": 6, "the rest": 5}, "shares_within_0.3_eV_of_the_conduction_band_bottom_percent": {"Np 5f": 85, "O 2p": 8, "Ta 5d": 5, "Np 6d": 1, "the rest": 2}, "shares_of_the_highest_filled_state_percent": {"O 2p": 87, "Np 5f": 9, "Ta 5d": 1, "the rest": 4}, "shares_of_the_lowest_empty_state_percent": {"Np 5f": 83, "O 2p": 7, "Ta 5d": 5, "the rest": 4}}, "structure": {"cell": {"a": 7.405, "b": 7.777, "c": 10.661}, "sites": [["K", "4e", 0, 0.25, 0.5776], ["Np", "4a", 0, 0, 0], ["Ta", "4c", 0.25, 0.25, 0.25], ["O", "4e", 0, 0.25, 0.3073], ["O", "4e", 0, 0.25, 0.9271], ["O", "16j", 0.1977, 0.068, 0.1239]], "relaxed_in": "r²SCAN+U (U = 1 eV on Np)", "starting_structure": "a calculated one from the Alexandria database"}, "ground_state": {"method": "r²SCAN+U", "program": "dft", "energy_above_hull_meV_per_atom": 68, "magnetic_order": "antiferromagnetic"}, "notes_on_the_results": {"notes": ["The highest energy at which K 3p holds most of the states is −12.40 eV, and the next band begins 6.95 eV above that.", "The remaining notes are on the crystal's structure and ground state.", "The electrons with a U may settle in several states, and this is the lowest that a search found in this cell.", "The ground state's band edges weren't searched for again with spin–orbit coupling, so its gap with that may be too wide."]}, "run_times": {"this_property": ["r²SCAN+U single point with density of states (36 atoms, 48 k-points, 336-point k-mesh for the density of states, spin-polarised): 72 s on 16 vCPUs (AMD EPYC)."]}}